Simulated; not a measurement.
{"formula": "CoMn2S4", "space_group": "C2/m", "property": "relaxed structure and formation energy", "method": {"name": "r²SCAN", "program": "dft", "known_error": "On magnetic metals in our tests, it missed measured formation enthalpies by 0.08 eV per atom and volumes by 2% on average. Its competing phases and elements may have used any of our builds. Put on one zero, their energies agreed within 0.13 meV per atom in nine of ten, but about one magnetic run in fifty ended in another state."}, "notes": ["A learned potential took the relaxation's first steps, and DFT finished it. No distortion of lower symmetry was looked for, except any that an order of spins or orbitals brings, so the crystal may be unstable against one.", "The hull is built from a list of measured and predicted phases of these elements, in the same method. Most of those were relaxed by a learned potential and then loosely by DFT, which in a few left the potential's cell as it was.", "In our tests the cohesive energies of 22 transition metals missed by 0.4 eV per atom on average, and a compound carries its elements' errors in proportion.", "The states at the Fermi level are averaged over about 0.1 eV.", "A label such as S1 counts that element's sites, in the structure's order.", "Without a U, r²SCAN can turn an insulating sulfide or selenide with moments into a metal, as r²SCAN did GaV₄S₈ in our tests, though most such metals had no gap in HSE06 either.", "r²SCAN can give a metal moments that are too large, or that the real one lacks, and can choose the wrong order."], "structure": {"cell": {"a": 12.476, "b": 3.492, "c": 5.97, "beta": 117.71}, "sites": [["Co", "2a", 0, 0, 0], ["Mn", "4i", 0.2637, 0, 0.2789], ["S", "4i", 0.1191, 0, 0.4411], ["S", "4i", 0.3689, 0, 0.0264]], "relaxed_in": "r²SCAN", "before_relaxation": {"source": "a calculated one from the Alexandria database", "space_group": "C2/m", "cell": {"a": 11.948, "b": 3.327, "c": 5.781, "beta": 117.08}, "sites": [["Co", "2a", 0, 0, 0], ["Mn", "4i", 0.2608, 0, 0.282], ["S", "4i", 0.1157, 0, 0.4442], ["S", "4i", 0.371, 0, 0.0274]]}}, "values": {"formation_energy_eV_per_atom": -0.748, "energy_above_hull_meV_per_atom": 89, "cohesive_energy_eV_per_atom": 4.03, "band_gap_eV": 0.0, "states_at_fermi_level_per_eV_per_atom": 0.38, "unenhanced_sommerfeld_coefficient_mJ_per_K2_per_mol_of_atoms": 0.89, "density_g_per_cm3": 4.28, "volume_Å3_per_atom": 16.45, "magnetic_order": "ferrimagnetic", "kind_of_order_is_decided_in_this_method": true, "net_moment_μB_per_formula_unit": 5.0, "dimensions_of_bonding": 3, "is_polar": false, "nearest_neighbours_Å": {"Co–S": 2.35, "Mn–S": 2.39}, "neighbours": {"Co": "6 S (2 at 2.35 and 4 at 2.45 Å) and 2 Mn at 2.92 Å [CoS₆ octahedron]", "Mn": "6 S at 2.39 to 2.51 Å and 1 Co at 2.92 Å [MnS₆ octahedron, angles 85 to 96°]", "S1": "1 Co at 2.35 Å and 3 Mn (2 at 2.39 and 1 at 2.41 Å)", "S2": "3 Mn (1 at 2.42 and 2 at 2.51 Å) and 2 Co at 2.45 Å"}, "shortest_distances_of_other_pairs_Å": {"Mn–Mn": 3.31, "Co–Co": 3.49}, "lowest_mixture_of_other_formulas": [{"formula": "MnS", "space_group": "F-43m", "share_of_atoms": 0.571, "formation_energy_eV_per_atom": -1.12, "structure_is_from": "the Materials Project"}, {"formula": "CoS2", "space_group": "Pa-3", "share_of_atoms": 0.429, "formation_energy_eV_per_atom": -0.46, "structure_is_from": "the Materials Project"}], "energy_above_that_mixture_meV_per_atom": 89}, "notes_on_the_results": {"notes": ["Through its 6 S, Co shares faces with 2 Mn, edges with 2 Co, and corners with 12 Mn. Through its 6 S, Mn shares a face with 1 Co, edges with 6 Mn, and corners with 6 Co.", "The formation energy is relative to ferromagnetic fcc Co (lower in r²SCAN than its usual form), antiferromagnetic δ-Mn (lower in r²SCAN than its usual form) and orthorhombic S₈.", "Another structure of this formula, one from Alexandria in space group Fd-3m, lies 85 meV per atom below the crystal. That structure has a formation energy of −0.833 eV per atom and 17.3 Å³ per atom, and is listed with 14 atoms in its primitive cell. On its own mesh of k-points, that structure's gap is zero in r²SCAN (a full calculation may find another magnetic order, and a gap that differs by about 1 eV).", "The MnS in the mixture lies 45 meV per atom below its usual form, which is in space group Fm-3m (COD 9008675)."]}, "run_times": {"relaxation_and_ground_state": ["The learned potential PET-OMat, first guess at the structure, which DFT may not use (7 atoms): 9 s on 4 vCPUs (AMD EPYC).", "r²SCAN single point (7 atoms, 96 k-points, spin-polarised): 4.0 min on 4 vCPUs (Intel Xeon).", "r²SCAN relaxation, 4 runs (spin-polarised): from 14 s (7 atoms, 384 k-points, 3 steps) to 70 s (14 atoms, 180 k-points, 7 steps) on 16 vCPUs (Intel Xeon), summing to 2.3 min.", "r²SCAN single point, 22 runs (spin-polarised): from 7 s to 45 s (both of those: 14 atoms, 192 k-points, light settings) on 16 vCPUs (Intel Xeon), summing to 6.1 min.", "r²SCAN single point with band energies, 3 runs (7 atoms, 960 k-points, spin-polarised): from 42 s (bands at 10 k-points) to 66 s (bands at 483 k-points) on 16 vCPUs (Intel Xeon), summing to 2.6 min.", "Together these used 3.2 vCPU-hours."]}}